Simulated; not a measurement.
{"formula": "EuF2", "space_group": "Fm-3m", "property": "relaxed structure and ground state", "method": {"name": "BLYP", "program": "dft", "in_general": "The crystal is relaxed with density functional theory in a plane-wave PAW code, using BLYP, a GGA functional, with spin. DFT starts from a learned potential's guess (PET-MAD or PET-OMat) where that lies near the starting structure, and from the starting structure too where the guess goes far. A few collinear magnetic orders are tried wherever a moment survives, and the relaxation keeps the starting symmetry unless such an order lowers it. All this is at 0 K, for perfectly ordered crystals, without zero-point energy, spin–orbit coupling, a Hubbard U or long-range dispersion forces.", "caveats": ["The ground state's runs didn't search the filling of the open d or f shell, so a state of lower energy, perhaps with a gap, may have been missed."]}, "notes": ["Eu's 4f electrons are in the valence. Functionals often place such levels poorly, and we haven't tested BLYP on them."], "caution": "Some of these results are doubtful; see the notes after them.", "values": {"volume_Å3_per_atom": 17.45, "density_g_per_cm3": 6.03, "formation_energy_eV_per_atom": -3.909, "band_gap_eV": 0.0, "magnetic_order": "ferromagnetic", "net_spin_moment_μB_per_formula_unit": 7.0, "largest_atomic_spin_moment_μB": 6.76}, "structure": {"cell": {"a": 5.938}, "sites": [["Eu", "4a", 0, 0, 0], ["F", "8c", 0.25, 0.25, 0.25]], "relaxed_in": "BLYP", "starting_structure": "a measured one from the Crystallography Open Database", "before_relaxation": {"space_group": "Fm-3m", "cell": {"a": 5.796}, "sites": [["Eu", "4a", 0, 0, 0], ["F", "8c", 0.25, 0.25, 0.25]]}}, "measured": ["Measured at an unlisted temperature: a = 5.796 Å (Naturwissenschaften 26, 495, 1938; COD 1010395). Cells that old were often given in kX units, and so may be 0.2% too short. The relaxed volume is 7.5% larger."], "notes_on_the_results": {"notes": ["Relaxed EuF₂: space group Fm-3m, 3 atoms in the primitive cell, 17.45 Å³ per atom, 6.03 g/cm³", "Neighbours: Eu has 8 F at 2.57 Å [EuF₈ cube]. F has 4 Eu at 2.57 Å.", "Formation energy: −3.909 eV per atom, from bcc Eu (space group Im-3m, antiferromagnetic in BLYP) and F₂ molecules.", "Magnetism: undecided, since the lowest states are too close to rank with confidence. One has opposed spins and no net moment, and the results here are for another, which is ferromagnetic, with a net moment of 7.00 μB per formula unit (μ₀M = 1.559 T). The moments within atomic spheres, whose radii are about 0.4 of each atom's shortest bond and so grow with it, are Eu 6.76 μB.", "This is the lowest state found from 12 collinear starts. On the structure relaxed from parallel spins, rougher runs with fewer k-points give the states these energies in meV per Eu, by the share of Eu–Eu pairs that are opposed: half at 4.20 Å and all at 5.94 Å, −0.3; 2/3 at 4.20 Å and 1/3 at 5.94 Å, −0.2; 2/3 at 4.20 Å and none at 5.94 Å, −0.1; parallel, 0. With the full k-points, and relaxed only where that promised a gain, the best other state lies 0.1 meV per Eu higher.", "Band gap (BLYP): none, as the valence and conduction bands overlap, by at least 0.08 eV. The density of states at the Fermi level, averaged over about 0.1 eV, is 0.16 per eV per atom. Its spin polarisation is 93%, in favour of the majority spin. It isn't a half-metal: the minority spin has a gap of 6.74 eV, but the Fermi level lies 0.09 eV above it."]}, "run_times": {"this_calculation": ["BLYP single point, 17 runs (spin-polarised): from 1 s (3 atoms, 6×6×6 k-mesh) to 19 s (6 atoms, 2,048 k-points) on 4 vCPUs (Intel Xeon), summing to 62 s.", "BLYP relaxation, 2 runs (3 atoms, spin-polarised): 11 s (9×9×9 k-mesh, 7 steps) and 18 s (16×16×16 k-mesh, 2 steps) on 4 vCPUs (Intel Xeon).", "BLYP single point with band energies, 3 runs (3 atoms, 16×16×16 k-mesh, spin-polarised): from 6 s (bands at 5 k-points) to 12 s (bands at 414 k-points) on 4 vCPUs (Intel Xeon), summing to 30 s.", "Together these used 8.1 vCPU-minutes."]}}